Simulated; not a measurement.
{"formula": "Rb3La3PuS8", "space_group": "R-3m", "property": "relaxed structure and formation energy", "method": {"name": "r²SCAN+rVV10", "program": "dft", "known_error": "On compounds of Pa to Cm in our tests, with or without rVV10, it missed over 50 measured formation enthalpies by 0.07 to 0.08 eV per atom and 147 volumes by 2.2% on average."}, "notes": ["A learned potential took the relaxation's first steps, and DFT finished it. No distortion of lower symmetry was looked for, except any that an order of spins or orbitals brings, so the crystal may be unstable against one.", "The values with spin–orbit coupling rest on a further run, with no atom moved and the spins started along c. All the others leave it out. With Pa to Cm we haven't tested the coupling's effect on the formation energy against measurement, and it can differ much between functionals and between programs.", "The hull is built from a list of measured and predicted phases of these elements, in the same method. Most of those were relaxed by a learned potential and then loosely by DFT, which in a few left the potential's cell as it was.", "In our tests the cohesive energies of Th to Cm missed by up to 1 eV per atom.", "The density takes Pu's mass number as 244.", "A label such as S1 counts that element's sites, in the structure's order.", "Our list of phases has no other structure of this formula, so none was compared.", "A partly filled 5f shell has several states in r²SCAN, and a calculation can end in one that is up to 0.1 eV per atom above the lowest, with another gap and another ranking of the magnetic orders.", "The moments on plutonium are the spins alone, without the orbital moment, which opposes the spin and is usually as large or larger. The real moments on plutonium, and their order, may be quite different, or they may vanish. With five 5f electrons plutonium's real moment is about 1 μB at most, and with six it is zero, so a larger spin here doesn't mean a larger real moment.", "Plutonium has no stable isotope, so this crystal is radioactive.", "With spin–orbit coupling a gap in r²SCAN+rVV10 is usually too narrow, so it needn't be nearer the real one than the gap without.", "r²SCAN+rVV10 can choose the wrong magnetic order, or give one to a crystal that really has none."], "caution": "Some of these results are doubtful; see the notes after them.", "structure": {"cell": {"a": 8.46, "c": 23.015}, "sites": [["Rb", "9d", 0.5, 0, 0.5], ["La", "9e", 0.5, 0, 0], ["Pu", "3a", 0, 0, 0], ["S", "6c", 0, 0, 0.2665], ["S", "18h", 0.1569, 0.8431, 0.0631]], "relaxed_in": "r²SCAN+rVV10", "before_relaxation": {"source": "a calculated one from the Alexandria database", "space_group": "R-3m", "cell": {"a": 8.512, "c": 23.336}, "sites": [["Rb", "9d", 0.5, 0, 0.5], ["La", "9e", 0.5, 0, 0], ["Pu", "3a", 0, 0, 0], ["S", "6c", 0, 0, 0.2678], ["S", "18h", 0.1566, 0.8434, 0.0618]]}}, "values": {"formation_energy_eV_per_atom": -2.095, "energy_above_hull_meV_per_atom": 31, "cohesive_energy_eV_per_atom": 4.99, "band_gap_eV": 0.91, "gap_is_direct": false, "least_direct_gap_eV": 1.01, "density_g_per_cm3": 4.1, "volume_Å3_per_atom": 31.7, "magnetic_order": "ferromagnetic", "kind_of_order_is_decided_in_this_method": false, "net_moment_μB_per_formula_unit": 4.0, "formation_energy_with_spin_orbit_eV_per_atom": -2.102, "band_gap_with_spin_orbit_eV": 0.76, "dimensions_of_bonding": 3, "is_polar": false, "nearest_neighbours_Å": {"Pu–S": 2.72, "La–S": 2.89, "Rb–S": 3.35}, "neighbours": {"Rb": "6 S (2 at 3.35 and 4 at 3.36 Å) [RbS₆ octahedron, angles 73 to 107°]", "La": "6 S (2 at 2.89 and 4 at 2.91 Å) [LaS₆ octahedron, angles 79 to 101°]", "Pu": "6 S at 2.72 Å [PuS₆ octahedron, angles 86 to 94°]", "S1": "3 La at 2.89 Å and 3 Rb at 3.35 Å", "S2": "1 Pu at 2.72 Å, 2 La at 2.91 Å and 2 Rb at 3.36 Å"}, "lowest_mixture_of_other_formulas": [{"formula": "RbLaS2", "space_group": "R-3m", "share_of_atoms": 0.751, "formation_energy_eV_per_atom": -2.191, "structure_is_from": "the Materials Project"}, {"formula": "RbPu2S6", "space_group": "Immm", "share_of_atoms": 0.109, "formation_energy_eV_per_atom": -1.566, "structure_is_by_analogy": true}, {"formula": "Pu2S3", "space_group": "Pnma", "share_of_atoms": 0.091, "formation_energy_eV_per_atom": -2.157, "structure_is_by_analogy": true}, {"formula": "La2PuS5", "space_group": "Pnma", "share_of_atoms": 0.049, "formation_energy_eV_per_atom": -2.319, "structure_is_by_analogy": true}], "energy_above_that_mixture_meV_per_atom": 31}, "notes_on_the_results": {"notes": ["Through its 6 S, La shares edges with 4 La and 2 Pu. Through its 6 S, Pu shares edges with 6 La. That count leaves out Rb.", "The formation energy is relative to bcc Rb, double hcp La, distorted δ-Pu (not its usual form, antiferromagnetic in r²SCAN+rVV10, unlike the real metal) and orthorhombic S₈.", "The magnetic order is undecided, since the lowest states are too close to rank with confidence.", "The gap depends on the order: in r²SCAN+rVV10 and on the same k-points, another state, with opposed spins and no net moment, has a gap that is 0.09 eV wider.", "The band gap is indirect, from Γ to the zone-boundary point k = (0, 0.5, 1). Both edges of the gap belong to the majority spin. The least direct gap within one spin lies at the zone-boundary point k = (0, 0.5, 1). r²SCAN puts the filled 5f levels of plutonium too high and the empty ones too low, so the real gap may be much wider than r²SCAN's. Here k is in the reciprocal axes of the conventional cell.", "A run with spin–orbit coupling can settle in several states, so it was started both afresh and from the saved density of a run without the coupling. The start from the density gives the values with the coupling, since it ended 40 meV per Pu atom below the fresh start, which had a gap of 0.99 eV. These starts can't rule out a still lower state. Each run that read the density was on the DFT code, and its time includes a repeat of the run that saved it."]}, "run_times": {"relaxation_and_ground_state": ["The learned potential PET-OMat, first guess at the structure, which DFT may not use (15 atoms): 10 s on 4 vCPUs (Intel Xeon).", "r²SCAN+rVV10 single point, 3 runs (15 atoms, spin-polarised): from 72 s (3×3×3 k-mesh, light settings) to 2.0 min (25 k-points) on 4 vCPUs (Intel Xeon), summing to 4.5 min.", "r²SCAN+rVV10 single point, 9 runs (spin-polarised): from 59 s (30 atoms, 16 k-points, light settings) to 5.1 min (30 atoms, 50 k-points) on 16 vCPUs (Intel Xeon), summing to 19 min.", "r²SCAN+rVV10 relaxation, 2 runs (spin-polarised): 2.1 min (15 atoms, 50 k-points, 6 steps) and 3.3 min (30 atoms, 15 k-points, 5 steps) on 16 vCPUs (Intel Xeon).", "r²SCAN+rVV10 single point with band energies, 3 runs (15 atoms, spin-polarised): from 67 s (3×3×3 k-mesh, bands at 14 k-points) to 2.1 min (84 k-points, bands at 104 k-points) on 16 vCPUs (Intel Xeon), summing to 5.1 min.", "r²SCAN+rVV10+SOC single point with band energies (15 atoms, 3×3×3 k-mesh, bands at 14 k-points): 2.6 min on 16 vCPUs (AMD EPYC).", "r²SCAN+rVV10+SOC single point with band energies, 2 runs (15 atoms, 3×3×3 k-mesh): 14 min (bands at 14 k-points) and 90 min (with a search for the band edges over many further k-points) on 4 vCPUs (Intel Xeon).", "Together these used 16 vCPU-hours."]}}